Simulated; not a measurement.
{"formula": "Na2GeBr4", "space_group": "Pbam", "property": "relaxed structure and formation energy", "method": {"name": "r²SCAN+rVV10", "program": "dft"}, "notes": ["A learned potential took the relaxation's first steps, and DFT finished it. No distortion of lower symmetry was looked for, except any that an order of spins or orbitals brings, so the crystal may be unstable against one.", "The hull is built from a list of measured and predicted phases of these elements, in the same method. Most of those were relaxed by a learned potential and then loosely by DFT, which in a few left the potential's cell as it was.", "A label such as Br1 counts that element's sites, in the structure's order.", "The formation energy is relative to bcc Na, diamond Ge and solid Br₂.", "Our list of phases has no other structure of this formula, so none was compared.", "The gap of a halide in r²SCAN+rVV10 is typically 25 to 35% too narrow, by our tests."], "structure": {"cell": {"a": 7.448, "b": 12.662, "c": 4.083}, "sites": [["Na", "4g", 0.0985, 0.3175, 0], ["Ge", "2b", 0, 0, 0.5], ["Br", "4g", 0.253, 0.041, 0], ["Br", "4h", 0.1178, 0.7909, 0.5]], "relaxed_in": "r²SCAN+rVV10", "before_relaxation": {"source": "a calculated one, made by putting other elements into a structure from the Materials Project or the Crystallography Open Database and relaxing it with the learned potential PET-OMat", "space_group": "Pbam", "cell": {"a": 7.582, "b": 12.941, "c": 4.21}, "sites": [["Na", "4g", 0.1044, 0.3164, 0], ["Ge", "2b", 0, 0, 0.5], ["Br", "4g", 0.2489, 0.0371, 0], ["Br", "4h", 0.1115, 0.7915, 0.5]]}}, "values": {"formation_energy_eV_per_atom": -1.247, "energy_above_hull_meV_per_atom": 23, "cohesive_energy_eV_per_atom": 3.0, "band_gap_eV": 2.89, "gap_is_direct": false, "least_direct_gap_eV": 3.14, "density_g_per_cm3": 3.78, "volume_Å3_per_atom": 27.5, "magnetic_order": "none", "dimensions_of_bonding": 3, "is_polar": false, "nearest_neighbours_Å": {"Ge–Br": 2.79, "Na–Br": 2.94}, "neighbours": {"Na": "7 Br (6 at 2.94 to 3.14 and 1 at 3.68 Å)", "Ge": "6 Br (2 at 2.79 and 4 at 2.83 Å) [GeBr₆ octahedron]", "Br1": "2 Ge at 2.83 Å and 3 Na (1 at 3.04, 1 at 3.14 and 1 at 3.68 Å)", "Br2": "1 Ge at 2.79 Å and 4 Na (2 at 2.94 and 2 at 2.96 Å)"}, "lowest_mixture_of_other_formulas": [{"formula": "NaBr", "space_group": "Fm-3m", "share_of_atoms": 0.571, "formation_energy_eV_per_atom": -1.8, "structure_is_from": "the Materials Project"}, {"formula": "GeBr2", "space_group": "P2_1/c", "share_of_atoms": 0.429, "formation_energy_eV_per_atom": -0.563, "structure_is_from": "the Materials Project"}], "energy_above_that_mixture_meV_per_atom": 23}, "notes_on_the_results": {"notes": ["Through its 7 Br, Na shares faces with 2 Na, edges with 3 Na and 4 Ge, and corners with 6 Na and 2 Ge. Through its 6 Br, Ge shares edges with 8 Na and 2 Ge, and corners with 4 Na.", "No moments survive from a start with parallel spins.", "The band gap is indirect, from a point near k = (0, 0, 0.4) to the zone-boundary point k = (0.5, 0.5, 0). The least direct gap lies at the zone-boundary point k = (0.5, 0.5, 0). Here k is in the reciprocal axes of the conventional cell."], "on_the_method": {"known_error": "On compounds with a large volume per atom in our tests, it missed measured formation enthalpies by 0.06 eV per atom and volumes by 1.7% on average. Its competing phases and elements may have used any of our builds. Put on one zero, their energies agreed within 0.13 meV per atom in nine of ten, but about one magnetic run in fifty ended in another state."}}, "run_times": {"relaxation_and_ground_state": ["The learned potential PET-MAD, first guess at the structure, which DFT may not use (14 atoms): 9 s on 4 vCPUs (AMD EPYC).", "r²SCAN+rVV10 single point (14 atoms, 30 k-points, spin-polarised): 14 s on 4 vCPUs (Intel Xeon).", "r²SCAN+rVV10 single point (14 atoms, 135 k-points): 6 s on 16 vCPUs (Intel Xeon).", "r²SCAN+rVV10 relaxation (14 atoms, 30 k-points, 5 steps): 12 s on 16 vCPUs (Intel Xeon).", "r²SCAN+rVV10 single point with band energies, 2 runs (14 atoms, 24 k-points): 5 s (bands at 68 k-points) and 6 s (bands at 39 k-points) on 16 vCPUs.", "r²SCAN+rVV10 single point with band energies (14 atoms, 24 k-points, bands at 10 k-points): 24 s on 4 vCPUs (Intel Xeon).", "Together these used 11 vCPU-minutes."]}}